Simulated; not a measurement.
{"formula": "W4Cr9", "space_group": "R-3m", "property": "magnetic ordering temperature, exchange couplings and magnons", "method": {"name": "r²SCAN linear response, with a classical Monte Carlo", "program": "The DFT code and UppASD 6.0.2"}, "notes": ["The spins are turned slightly, with all the electrons free to relax, and the energy is mapped on E = −Σ J e·e over pairs of unit vectors, so a positive J favours parallel spins.", "The Curie–Weiss temperature is much rougher than an ordering temperature, and can have the wrong sign where couplings compete.", "A coupling's neighbours are the number of such pairs that an atom of its first site has, on average.", "An element's sites are numbered as they come in the structure.", "The values leave out spin–orbit coupling.", "The remaining notes are on the crystal's structure and ground state.", "r²SCAN puts the magnetic metals Cr, Fe and Co too low in energy beside many of their compounds, so one that has been made can seem unstable, most of all where that element is among its competing phases.", "r²SCAN can give a metal moments that are too large, or that the real one lacks, and can choose the wrong order."], "caution": "Some of these results are doubtful; see the notes after them.", "values": {"neel_temperature_K": 474, "mean_field_temperature_K": 1230, "curie_weiss_temperature_K": -1090, "model_keeps_the_order": true, "magnon_bandwidth_meV": 231, "fastest_magnon_speed_km_per_s": 100, "slowest_magnon_speed_km_per_s": 76, "mean_spins_with_what_they_induce_μB": {"Cr2": 2.04}, "chief_couplings": [{"pair": "Cr2–Cr2", "distance_Å": 2.32, "neighbours": 1, "spins": "opposed", "J_meV": -236.4}, {"pair": "Cr2–Cr2", "distance_Å": 4.73, "neighbours": 6, "spins": "parallel", "J_meV": -0.6}, {"pair": "Cr2–Cr2", "distance_Å": 5.27, "neighbours": 6, "spins": "opposed", "J_meV": -7.5}, {"pair": "Cr2–Cr2", "distance_Å": 6.96, "neighbours": 3, "spins": "opposed", "J_meV": -2.9}, {"pair": "Cr2–Cr2", "distance_Å": 8.2, "neighbours": 6, "spins": "parallel", "J_meV": 2.8}]}, "structure": {"cell": {"a": 4.733, "c": 26.164}, "sites": [["W", "6c", 0, 0, 0.1671], ["W", "6c", 0, 0, 0.3494], ["Cr", "3a", 0, 0, 0], ["Cr", "6c", 0, 0, 0.4558], ["Cr", "18h", 0.1655, 0.8345, 0.7433]], "relaxed_in": "r²SCAN", "starting_structure": "a calculated one from the Open Quantum Materials Database"}, "ground_state": {"method": "r²SCAN", "program": "dft", "energy_above_hull_meV_per_atom": 255, "magnetic_order": "antiferromagnetic"}, "notes_on_the_results": {"notes": ["In this calculation it is a metal.", "All of one atom's couplings add up to: Cr2 +317 meV. In such a sum each counts as positive where it favours this order. The model fades them out between 12 and 24 Å, and each sum is of the faded ones, though the chief couplings are given whole. In the model, parallel spins lie 299 meV per spin above this order, with the structure held.", "In the model this order is stable against every small turn, so no spiral, canting or other order lies lower.", "The magnons are from linear spin-wave theory without anisotropy. The higher magnons would be broadened by the electrons' spin flips.", "The response is on a k-mesh of 675 points, with a smearing of 0.1 eV.", "A metal's distant couplings converge slowly. In our test on 142 metals of up to 16 atoms, by the force theorem, a k-mesh 1.5 times as fine, with the couplings faded out by 36 Å, changed the mean-field temperature by a median 1%. It changed those stiffnesses and magnon speeds that we would give as values by a median 3%, and one in ten by over 14%, and it reversed the order's stability against small turns in 9 of the metals."]}, "run_times": {"this_property": ["r²SCAN single point (13 atoms, 100 k-points, spin-polarised, light settings): 13 s on 4 vCPUs (AMD EPYC).", "r²SCAN single point with exchange couplings (13 atoms, 675 k-points, spin-polarised): 17 min on 16 vCPUs (Intel Xeon).", "UppASD, classical Heisenberg Monte Carlo temperature scan with the model's ground state and spin waves (2 spins and 656 couplings per cell, supercells of some thousands of spins): 5.7 min on 2 vCPUs (AMD EPYC).", "Together these used 4.8 vCPU-hours."]}}